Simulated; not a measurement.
{"formula": "La2Pd3Ga2", "space_group": "Cmcm", "property": "plasma frequency and Fermi velocity", "method": {"name": "r²SCAN", "program": "The DFT code and BoltzTraP2 26.3.1", "known_error": "In our tests on 28 metals, its plasma frequencies missed the measured ones by 13% in the median and were mostly too high, most of all in the magnets Fe and FeSn, at 1.7 and 2.6 times the measured."}, "notes": ["BoltzTraP2 interpolated the bands from 2299 irreducible k-points. The sums over the Fermi surface are at 300 K, without spin–orbit coupling. The plasma frequency is Drude's, unscreened. All electrons are taken to have one mean free path λ, which isn't calculated. Correlations that make electrons heavier are left out."], "values": {"plasma_frequency_eV": 2.86, "rms_fermi_velocity_1e5_m_per_s": 3.37, "resistivity_times_mean_free_path_1e-16_ohm_m2": 22.4, "lowest_plasma_frequency_eV": 2.34, "highest_plasma_frequency_eV": 3.4, "resistivity_times_mean_free_path_along_best_axis_1e-16_ohm_m2": 16.1, "resistivity_times_mean_free_path_along_worst_axis_1e-16_ohm_m2": 30.2}, "structure": {"cell": {"a": 4.203, "b": 19.343, "c": 7.3}, "sites": [["La", "4c", 0, 0.0627, 0.25], ["La", "4c", 0, 0.8499, 0.25], ["Pd", "4c", 0, 0.2276, 0.25], ["Pd", "8f", 0, 0.4332, 0.0475], ["Ga", "8f", 0, 0.305, 0.5603]], "relaxed_in": "r²SCAN", "starting_structure": "a calculated one from the Alexandria database"}, "ground_state": {"method": "r²SCAN", "program": "dft", "energy_above_hull_meV_per_atom": 26, "magnetic_order": "none"}, "notes_on_the_results": {"notes": ["The plasma frequency is 3.40 eV along a, 2.75 along c and 2.34 along b, with a root mean square of 2.86. On their own k-mesh, these sums have 0.58 states per eV and atom at the Fermi level.", "The resistivity times λ is 16.1 × 10⁻¹⁶ Ω m² along a, 25.9 along c and 30.2 along b, with a harmonic mean of 22.4."]}, "run_times": {"this_property": ["r²SCAN single point with band energies, 11 runs (14 atoms, 144 k-points): from 18 s (bands at 62 k-points) to 64 s (bands at 767 k-points) on 16 vCPUs (AMD EPYC), summing to 7.5 min.", "BoltzTraP2, band interpolation and Boltzmann transport, 5 runs (14 atoms, 8 bands): from 2 s (62 irreducible k-points) to 32 s (2,299 irreducible k-points) on 4 vCPUs (AMD EPYC), summing to 46 s.", "Together these used 2.0 vCPU-hours."]}}